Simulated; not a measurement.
{"formula": "PON", "space_group": "P1", "property": "effective masses", "method": {"name": "r²SCAN without spin–orbit coupling or phonons, as the bare bands' conductivity masses, averaged over each edge's carriers at 300 K", "program": "The DFT code and BoltzTraP2 26.3.1", "known_error": "We have no test on bands as narrow as its holes', whose masses depend strongly on the functional, and whose real carriers often hop as small polarons, while in our tests the electrons' masses of 12 semiconductors were 8% off HSE06's."}, "notes": ["A carrier's mass is the harmonic mean over directions.", "The distance to the next band is the least at one k-point, among the states within 0.1 eV of the edge.", "A density-of-states mass gives the effective density of states at 300 K, and can lie under the conductivity mass where a band isn't parabolic.", "The remaining notes are on the crystal's structure and ground state.", "The gap in r²SCAN is typically 20 to 30% too narrow, by our tests."], "structure": {"cell": {"a": 4.495, "b": 7.016, "c": 9.491, "alpha": 90.87, "beta": 90.08, "gamma": 90.71}, "sites": [["P", "1a", 0, 0, 0], ["P", "1a", 0.0004, 0.2319, 0.2518], ["P", "1a", 0.0097, 0.2292, 0.7524], ["P", "1a", 0.0294, 0.9936, 0.4983], ["P", "1a", 0.4968, 0.737, 0.5064], ["P", "1a", 0.5001, 0.7232, 0.9985], ["P", "1a", 0.5014, 0.5092, 0.2514], ["P", "1a", 0.5085, 0.5038, 0.7441], ["O", "1a", 0.2502, 0.3684, 0.1871], ["O", "1a", 0.2499, 0.863, 0.0583], ["O", "1a", 0.2562, 0.3567, 0.6831], ["O", "1a", 0.7488, 0.8628, 0.9348], ["O", "1a", 0.751, 0.3584, 0.8071], ["O", "1a", 0.7498, 0.3699, 0.3104], ["O", "1a", 0.7579, 0.8719, 0.4406], ["O", "1a", 0.8681, 0.1217, 0.6227], ["N", "1a", 0.1397, 0.11, 0.872], ["N", "1a", 0.1406, 0.1293, 0.38], ["N", "1a", 0.2649, 0.8761, 0.5781], ["N", "1a", 0.3602, 0.6068, 0.8724], ["N", "1a", 0.3623, 0.6219, 0.3759], ["N", "1a", 0.6435, 0.6173, 0.1238], ["N", "1a", 0.6573, 0.607, 0.6198], ["N", "1a", 0.8628, 0.1131, 0.1256]], "relaxed_in": "r²SCAN", "starting_structure": "a calculated one from the Alexandria database"}, "values": {"electron_mass_mₑ": 0.85, "electron_masses_by_direction_mₑ": {"at 9° from [1−10]": 0.74, "at 11° from [10−1]": 0.88, "at 28° from [111]": 0.96}, "electron_density_of_states_mass_mₑ": 1.2, "effective_density_of_conduction_states_at_300_K_per_cm3": 3.1e+19, "conduction_bottom_at": "Γ", "distance_to_the_next_conduction_band_eV": 0.0, "hole_mass_mₑ": 8.2, "hole_masses_by_direction_mₑ": {"at 4° from a": 4.3, "at 4° from the normal to the ab plane": 9.0, "along b": 45}, "hole_density_of_states_mass_mₑ": 6.9, "effective_density_of_valence_states_at_300_K_per_cm3": 4.6e+20, "valence_top_at": "Γ", "distance_to_the_next_valence_band_eV": 0.12}, "ground_state": {"method": "r²SCAN", "program": "dft", "energy_above_hull_meV_per_atom": 17, "magnetic_order": "none"}, "notes_on_the_results": {"notes": ["The remaining notes are on the crystal's structure and ground state.", "The crystal lies 17 meV per atom above another structure of this formula, one from the Materials Project in space group I2_12_12_1."]}, "run_times": {"this_property": ["r²SCAN single point with band energies, 5 runs (24 atoms, 36 k-points): from 21 s (bands at 91 k-points) to 39 s (bands at 320 k-points) on 16 vCPUs (AMD EPYC), summing to 2.4 min.", "BoltzTraP2, band interpolation and Boltzmann transport (24 atoms, 7 bands, 614 irreducible k-points): 8 s on 4 vCPUs (AMD EPYC).", "Together these used 38 vCPU-minutes."]}}